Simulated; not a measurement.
{"formula": "KAuP2", "space_group": "C2/c", "property": "spin–orbit splittings at the band edges", "method": {"name": "r²SCAN with spin–orbit coupling", "program": "dft", "known_error": "In our tests on 11 semiconductors with no atom heavier than tellurium, r²SCAN's split-off energies were typically 5% under the measured ones (in Carrier and Wei, arXiv:cond-mat/0403409), while its gaps are usually too narrow, and its spin splittings have had only one test against measurement (Sakano et al., arXiv:1205.3005)."}, "notes": ["The bands, and so the gap, were made self-consistent with spin–orbit coupling, with no atom moved.", "The crystal has an inversion, which with time reversal keeps every level twofold, so no band's spins are split.", "Coordinates of k are in the reciprocal axes of the conventional cell."], "caution": "The crystal's structure or ground state is in some doubt; see the notes after the results.", "structure": {"cell": {"a": 6.522, "b": 12.421, "c": 5.799, "beta": 124.48}, "sites": [["K", "4e", 0, 0.185, 0.25], ["Au", "4e", 0, 0.9277, 0.25], ["P", "8f", 0.0592, 0.4195, 0.9694]], "relaxed_in": "r²SCAN", "starting_structure": "a guess, made by putting other elements into another crystal's structure, and relaxing or resizing it with learned potentials"}, "values": {"r²SCAN_gap_without_the_coupling_eV": 0.48, "r²SCAN_gap_with_the_coupling_eV": 0.51, "valence_top_at": "near k = (0.48, 0.04, 0.02)", "conduction_bottom_at": "near k = (0.04, 0.99, 0.16)", "valence_spin_splitting_meV": 0, "valence_spin_splitting_coefficient_α_eV_Å": 0, "conduction_spin_splitting_meV": 0, "conduction_spin_splitting_coefficient_α_eV_Å": 0}, "ground_state": {"method": "r²SCAN", "program": "dft", "energy_above_hull_meV_per_atom": 12, "magnetic_order": "none"}, "notes_on_the_results": {"notes": ["Without the coupling, neither edge is a threefold level that lies clear of the other bands, so no split-off energy is given.", "The remaining notes are on the crystal's structure and ground state.", "In r²SCAN, a gap as narrow as this crystal's is often half the real one, or less."]}, "run_times": {"this_property": ["r²SCAN+SOC single point with band energies (8 atoms, 72 k-points, with a search for the band edges over many further k-points): 51 s on 16 vCPUs (Intel Xeon)."]}}